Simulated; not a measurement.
{"formula": "Ac3PdO6", "space_group": "P-1", "property": "refractive index and optical absorption", "method": {"name": "r²SCAN by independent particles, moved to HSE06's gap, without excitons, local fields, phonons or spin–orbit coupling", "program": "dft", "known_error": "We have no test on magnets, and in our tests on 54 other crystals with direct gaps over 1.2 eV, it missed the refractive index measured below the gap by 3% on average."}, "notes": ["Spin–orbit coupling, which is left out, may change the gap and this spectrum.", "The onsets share the error of HSE06's gap. In our one test on a magnet of a 4d or 5d metal HSE06's gap was about 2 eV wider than the measured one, and in 44 magnetic insulators of 3d metals it missed by 0.7 eV on average.", "The remaining notes are on the crystal's structure and ground state.", "r²SCAN can choose the wrong magnetic order, or give one to a crystal that really has none."], "caution": "Some of these results are doubtful; see the notes after them.", "structure": {"cell": {"a": 4.166, "b": 5.843, "c": 7.124, "alpha": 89.68, "beta": 76.06, "gamma": 89.78}, "sites": [["Pd", "1a", 0, 0, 0], ["Ac", "1b", 0, 0, 0.5], ["Ac", "2i", 0.3838, 0.4914, 0.7797], ["O", "2i", 0.1328, 0.7538, 0.167], ["O", "2i", 0.1325, 0.2425, 0.1552], ["O", "2i", 0.5001, 0.2544, 0.4969]], "relaxed_in": "r²SCAN", "starting_structure": "a guess, made by putting other elements into another crystal's structure, and relaxing or resizing it with learned potentials"}, "values": {"refractive_index_at_long_wavelengths": 2.5, "electronic_permittivity": 6.37, "refractive_index_at_589_nm": 2.36, "refractive_index_at_589_nm_by_polarisation": {"at 32° from a": 1.92, "at 35° from b": 2.08, "at 38° from c": 3.06}, "birefringence_at_long_wavelengths": 0.751, "birefringence_at_589_nm": 1.134, "abbe_number": null, "onset_of_direct_absorption_at_1_per_μm_eV": 1.39, "onset_above_band_gap_eV": 0.01, "onset_of_direct_absorption_at_10_per_μm_eV": 1.43, "direct_absorption_at_589_nm_per_μm": 12, "efficiency_of_an_ideal_solar_cell_0.5_μm_thick_by_direct_absorption_percent": 32.5}, "ground_state": {"method": "r²SCAN", "program": "dft", "energy_above_hull_meV_per_atom": 27, "magnetic_order": "antiferromagnetic", "kind_of_order_is_decided_in_this_method": false}, "notes_on_the_results": {"notes": ["Every transition is moved up by 1.16 eV, which makes the least direct gap 1.39 eV, as in HSE06. That is also its band gap, to within 0.02 eV.", "The transition across r²SCAN's least direct gap is forbidden or nearly so: its Kane energy 2|p|²/m is under 0.01 eV. No transition at that point up to 3.0 eV higher has a mean Kane energy of 1 eV. But absorption is strong just above that gap, so the transition across the least direct gap doesn't describe the edge.", "Up to 8 eV, the mean ε₂, smoothed by 0.1 eV, has peaks of 8.7 at 1.6 eV, 3.8 at 2.3 eV and 4.2 at 6.6 eV.", "Light of 589 nm lies above the direct gap, so the index there is the real part of a complex one, which we haven't tested and which can change fast with the wavelength. The mean index rises by 0.4016 from 656 to 486 nm, for an Abbe number of 3.4, which doesn't count, since the crystal absorbs at or near those wavelengths.", "The mean indices, the absorption, its onsets and the efficiency are from n and k averaged over the three principal polarisations, whose permittivities are the eigenvalues of the complex tensor. The electronic permittivity is the mean of those eigenvalues in the static limit, and so needn't be the mean index squared. At 589 nm the three polarisations have indices of 1.95, 2.08 and 3.05, and coefficients 4πk/λ of 3.3, 3.6 and 28 per μm. The principal polarisations aren't all linear here, so their indices differ from those of linear ones, which give the birefringence. Where the polarisations differ much, a real film or powder can be far from their mean, depending on its grains' size and orientation.", "Sunlight (AM1.5G) offers 33.5 mA/cm² above the band gap of 1.38 eV, of which a film 500 nm thick on a mirror, with no reflection at its front, absorbs 32.4. With only the radiative loss of a perfect absorber with that gap, a film's efficiency would be 32.5%. That is as uncertain as the absorption near the edge.", "The shift exceeds the gap that it corrects, so the strength of the absorption near the edge is uncertain. Where that absorption is strong, the index is uncertain too, even at long wavelengths. In a magnet one shift for all transitions is crude, and those within an ion's own shell, which colour many such crystals, are missing.", "HSE06 can hold up moments and open a false gap in a compound of a 4d or 5d metal that is really a metal, as many ruthenates and molybdates are.", "The remaining notes are on the crystal's structure and ground state.", "The magnetic order is undecided, since the lowest states are too close to rank with confidence.", "Without a U, the gap in r²SCAN of a compound with moments on an open d shell can be several times too narrow."]}, "run_times": {"this_property": ["HSE06 single point with band energies (20 atoms, 12 k-points, bands at 14 k-points, spin-polarised): 2.0 min on 32 vCPUs (Intel Xeon).", "r²SCAN single point with independent-particle optics, 2 runs (20 atoms, 288 k-points, spin-polarised): 3.0 min (1 k-point for the optics, 106 empty bands) and 57 min (151 empty bands, k·p interpolation between the k-points) on 16 vCPUs.", "Together these used 17 vCPU-hours."]}}